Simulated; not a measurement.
{"formula": "CsLiHgS2", "space_group": "Cmme", "property": "point defect", "of": {"defect": "Hg on Cs's site"}, "method": {"name": "DD-RSH-CAM supercell at one k-point, with the atoms held where r²SCAN+rVV10 left them after a search in PBEsol, and corrected for its size", "program": "VASP 6.6.1, with our DFT code for the band gap and the permittivities, and pydefect 0.10.1 for the correction"}, "notes": ["Charges from +1 to −1 were calculated, in a supercell of 50 atoms whose images lie 9.9 Å apart. There, at one mean-value k-point, away from Γ, VASP relaxed twelve defect structures with PBEsol, and then, with r²SCAN+rVV10, the best at each charge that the defect held. A relaxation stops, often at its first step in the second functional, once it is predicted to gain under 4 meV more in the first or 8 meV in the second, and that gain is counted. One that runs out of steps may have up to 50 meV left. The size correction (after Kumagai and Oba) uses a static permittivity of 7.2 to 9.1 by axis.", "Only the nearest neighbours are listed, so longer bonds may be left out.", "The remaining notes are on the crystal's structure and ground state.", "The gap in r²SCAN+rVV10 is typically 20 to 30% too narrow, by our tests.", "With spin–orbit coupling a gap in r²SCAN+rVV10 is usually too narrow, so it needn't be nearer the real one than the gap without."], "caution": "The crystal's structure or ground state is in some doubt; see the notes after the results.", "values": {"host_band_gap_eV": 4.41, "stable_charges": [1, -1], "transition_levels": [{"charges": "+1/-1", "above_valence_band_eV": 1.89, "below_conduction_band_eV": 2.52}]}, "structure": {"cell": {"a": 6.146, "b": 14.265, "c": 6.137}, "sites": [["Cs", "4g", 0, 0.25, 0.26], ["Li", "4a", 0.25, 0, 0], ["Hg", "4d", 0, 0, 0.5], ["S", "8m", 0, 0.1057, 0.7886]], "relaxed_in": "r²SCAN+rVV10", "starting_structure": "a guess, made by putting other elements into another crystal's structure, and relaxing or resizing it with learned potentials"}, "ground_state": {"method": "r²SCAN+rVV10", "program": "our DFT code", "energy_above_hull_meV_per_atom": 0, "magnetic_order": "none"}, "notes_on_the_results": {"notes": ["VASP then ran DD-RSH-CAM on three of the defect's structures and on the perfect cell, with the atoms held. Those are the states that were stable in r²SCAN or might become so, and the hybrid hasn't tested any other charge. The valence-band top is the perfect cell's highest level, moved by r²SCAN's step from its k-point to the true top, and the gap of 4.4 eV is DD-RSH-CAM's by our DFT code. These values leave out spin–orbit coupling, which narrows the ground state's gap by 0.20 eV. DD-RSH-CAM's share of exact exchange falls from 100% at short range to 24% at long range, which is the inverse of the crystal's electronic permittivity, and is half way between at 0.4 Å.", "As the Fermi level rises through the gap, the defect's charge goes from +1 to −1. (+1/−1) lies 1.89 eV above the valence-band top and 2.52 eV below the conduction-band bottom. It takes more than one electron at once (negative U), and there the charge 0 lies 0.43 eV higher.", "Counting from the valence-band top, the study from r²SCAN+rVV10's energies, in HSE06's gap of 3.5 eV, has (+1/−1) at 1.10 eV. That puts (+1/−1) 2.39 eV below HSE06's conduction-band bottom.", "At a charge of +1, it has 4 S at 2.44 to 3.36 Å, 2 Cs at 3.42 to 4.37 Å, 2 Hg at 3.59 to 3.63 Å and 1 Li at 4.24 Å, where Cs had 8 S at 3.55 to 3.84 Å, 2 Hg at 3.86 Å, 4 Li at 4.20 Å and 2 Cs at 4.26 Å (of which 3 Li are now 4.67 to 4.94 Å away and 4 S are now 4.57 to 4.91 Å away), and lies 1.5 Å off the site, and 2 S atoms have moved 0.7 to 0.8 Å towards the defect's site. At a charge of −1, it has 8 S at 3.43 to 4.05 Å, 2 Hg at 3.73 to 3.79 Å, 3 Cs at 4.01 to 4.17 Å and 4 Li at 4.07 to 4.13 Å, where Cs had 8 S at 3.55 to 3.84 Å, 2 Hg at 3.86 Å, 4 Li at 4.20 Å and 2 Cs at 4.26 Å.", "The remaining notes are on the crystal's structure and ground state.", "Learned potentials relaxed some other structures of this formula and put them higher, and DFT didn't calculate them, so one may still be lower."], "on_the_method": {"known_error": "This sort of defect wasn't checked systematically, but donors' levels deeper than 0.1 eV were 0.4 eV from measured ones on average, and anion vacancies' 0.2 eV."}}, "run_times": {"this_property": ["Our DFT code, r²SCAN DFPT permittivity and Born charges with their ground state (10 atoms, 36 k-points, further k-points of its own for the field's response): 19 s on 16 vCPUs (Intel Xeon).", "Our DFT code, RPA@r²SCAN dielectric matrix at one q-point with its ground state (10 atoms, 4 k-points, 1,122 empty bands, 150 eV screening cutoff): 19 s on 16 vCPUs (AMD EPYC).", "Our DFT code, DD-RSH-CAM single point (10 atoms, 36 k-points): 24 s on 16 vCPUs (AMD EPYC).", "Our DFT code, DD-RSH-CAM's screened stand-in single point with band energies (10 atoms, 36 k-points, bands at 4 k-points): 50 s on 16 vCPUs (AMD EPYC).", "Our DFT code, r²SCAN single point, 2 runs (10 atoms): 8 s (36 k-points) and 15 s (144 k-points) on 4 vCPUs (Intel Xeon).", "Our DFT code, r²SCAN single point with band energies, 4 runs (10 atoms): from 5 s (90 k-points, bands at 4 k-points) to 22 s (36 k-points, bands at 64 k-points) on 4 vCPUs, summing to 54 s.", "Our DFT code, HSE06 single point with band energies (10 atoms, 36 k-points, bands at 4 k-points): 46 s on 16 vCPUs (AMD EPYC).", "Our DFT code, r²SCAN DFPT Γ-point phonons, permittivity and Born charges with their ground state (10 atoms, 36 k-points, further k-points of its own for the field's response): 15 s on 16 vCPUs (AMD EPYC).", "pydefect, finite-size charge corrections, 13 runs: 1 to 3 s each on 4 vCPUs (AMD EPYC), summing to 24 s.", "Its runs, timed or not, include those on the perfect crystal, and the semilocal search for the defect's structures."]}}